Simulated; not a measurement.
{"formula": "Rb2KGaBi2", "space_group": "Ibam", "property": "refractive index and optical absorption", "method": {"name": "r²SCAN+rVV10 by independent particles, moved to HSE06's gap, without excitons, local fields, phonons or spin–orbit coupling", "program": "dft", "known_error": "In our test on PbTe, whose gap spin–orbit coupling nearly closes, this method falsely made it a solar cell of 28% efficiency."}, "notes": ["If p, d or f levels of Bi form a band edge, spin–orbit coupling mixes them, which can shrink the spread between polarisations.", "The onsets share the error of HSE06's gap. In our tests on 56 compounds of Tl, Pb or Bi, HSE06 without spin–orbit coupling missed the measured gap by 0.5 eV on average, and was usually too wide.", "The remaining notes are on the crystal's structure and ground state.", "The ground state's two gaps alone don't show whether spin–orbit coupling has inverted the bands.", "Without spin–orbit coupling, the gap in r²SCAN+rVV10 of a compound of Pb, Bi or Po can be far wider than the real one, as it is in PbTe and Bi₂Te₃.", "With spin–orbit coupling a gap in r²SCAN+rVV10 is usually too narrow, unless the bands are inverted, so it needn't be nearer the real one than the gap without."], "caution": "Some of these results are doubtful; see the notes after them.", "values": {"refractive_index_at_long_wavelengths": 3.13, "electronic_permittivity": 9.81, "refractive_index_at_589_nm": 3.09, "refractive_index_at_589_nm_by_polarisation": {"along a": 2.78, "along b": 2.75, "along c": 3.69}, "birefringence_at_long_wavelengths": 0.222, "birefringence_at_589_nm": 0.936, "abbe_number": null, "onset_of_direct_absorption_at_1_per_μm_eV": 0.76, "onset_above_band_gap_eV": 0.16, "onset_of_direct_absorption_at_10_per_μm_eV": 1.32, "direct_absorption_at_589_nm_per_μm": 29, "efficiency_of_an_ideal_solar_cell_0.5_μm_thick_by_direct_absorption_percent": 17.4}, "structure": {"cell": {"a": 8.327, "b": 15.658, "c": 7.484}, "sites": [["Rb", "8j", 0.2203, 0.3308, 0], ["K", "4a", 0, 0, 0.25], ["Ga", "4b", 0.5, 0, 0.25], ["Bi", "8j", 0.1879, 0.593, 0]], "relaxed_in": "r²SCAN+rVV10", "starting_structure": "a calculated one from the Alexandria database"}, "ground_state": {"method": "r²SCAN+rVV10", "program": "dft", "energy_above_hull_meV_per_atom": 15, "magnetic_order": "none"}, "notes_on_the_results": {"notes": ["Spin–orbit coupling takes much of HSE06's gap, so this spectrum, which lacks it, may be far from the real one.", "Every transition is moved up by 0.16 eV, which makes the least direct gap 0.68 eV, as in HSE06. The band gap in HSE06 is 0.60 eV, and without phonons nothing is absorbed between the two.", "The transition across r²SCAN+rVV10's least direct gap, at Γ, is allowed: its Kane energy 2|p|²/m is 4.11 eV, as a mean over polarisations (7.0 along a, 5.3 along b and 0.00 along c). That is summed over the 3 transitions within about 0.03 eV of the lowest. Another strong transition lies only 0.15 eV higher, and isn't counted.", "Some polarisation reaches 1 per μm at 0.71 eV, and at 0.86 eV all of them do, a spread of 0.15 eV. By axis, it is first reached at 0.71 eV along a, 0.75 eV along b and 0.86 eV along c.", "Up to 8 eV, the mean ε₂, smoothed by 0.1 eV, has a peak of 12 at 3.1 eV.", "Light of 589 nm lies above the direct gap, so the index there is the real part of a complex one, which we haven't tested and which can change fast with the wavelength. The mean index doesn't rise from 656 nm to 486, where it is 3.33 and 3.04, so it has no Abbe number.", "Sunlight (AM1.5G) offers 62.1 mA/cm² above the band gap of 0.60 eV, of which a film 500 nm thick on a mirror, with no reflection at its front, absorbs 57.1 by direct transitions. With only the radiative loss of a perfect absorber with that gap, a film's efficiency would be 17.4%.", "Spin–orbit coupling, which is left out, narrows the least direct gap by 0.55 eV, and may move the onsets by as much. A solar cell's efficiency could be far from this one.", "Spin–orbit coupling may invert these bands, which would make this spectrum's edge false."]}, "run_times": {"this_property": ["HSE06 single point with band energies (12 atoms, 32 k-points, bands at 7 k-points): 69 s on 32 vCPUs (Intel Xeon).", "r²SCAN+rVV10 single point with independent-particle optics (12 atoms, 75 k-points, 152 bands, k·p interpolation between the k-points): 2.4 min on 4 vCPUs (Intel Xeon).", "r²SCAN+rVV10 single point with independent-particle optics (12 atoms, 75 k-points, 1 k-point for the optics, 22 empty bands): 85 s on 4 vCPUs (Intel Xeon).", "Together these used 52 vCPU-minutes."]}}